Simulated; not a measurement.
{"title": "H(g) + SiH₂Cl* → SiH₂* + HCl(g), at a surface C atom at a step's edge on otherwise H-covered 4H-SiC(0001) with bilayer steps", "sort": "abstraction by a radical", "process": "epitaxy on 4H-SiC from the vapour, or its doping, pretreatment or contamination", "equation": "H(g) + SiH₂Cl* → SiH₂* + HCl(g)", "surface": "H-covered 4H-SiC(0001) with bilayer steps: the face that ends in Si, with a strip of the top bilayer, four zigzag chains wide, that runs along ⟨11-20⟩ and repeats every eight. The slab is two atomic layers thinner between the strips. The site is at the edge that ends in atoms with one dangling bond each. At the other edge, a top atom of Si is bonded to the lower terrace, and one of C bears two H. The terraces are far narrower than an off-axis wafer's, and only one of the polytype's two sorts of bilayer is on top. Each dangling bond bears H, except at the reacting site. The site is two neighbouring atoms of a step's edge (C and C), of which the first bears SiH₂Cl and the second H. The step takes place at the first of those two atoms. In the equation, * marks a group on the surface.", "molecules": ["atomic hydrogen"], "series": [{"series": "abstraction by a radical, as the face changes (reaction: H(g) + SiH₂Cl* → SiH₂* + HCl(g); crystal: 4H-SiC; cover of the other sites: H; other atom's group: H)", "what_changes": "the face", "here": "(0001) with bilayer steps, at a surface C atom at a step's edge"}, {"series": "abstraction by a radical, as the reaction changes (crystal: 4H-SiC; face: (0001) with bilayer steps; cover of the other sites: H; other atom's group: H; at a surface C atom at a step's edge)", "what_changes": "the reaction", "here": "H(g) + SiH₂Cl* → SiH₂* + HCl(g)"}], "method": {"slab": "The slab has 6 atomic layers, and was built at the bulk's r²SCAN+rVV10 lattice constants. Its lowest two layers are held, as is the underside's ending of H. The top's reconstruction and cover were chosen, and weren't tested against others. For this record DFT relaxed all but the 96 held atoms of the slab's 227 (Si₈₁C₈₀H₆₅Cl), in a periodic cell of 12.30 by 21.30 Å at 90° (2.62 nm²) that is 25 Å high.", "dft": "Plane-wave PAW DFT in our DFT code, with a cutoff of 510 eV (around which the plane waves fade out), the single k-point (0.25, 0.25), Gaussian smearing of 0.02 eV and a dipole correction. Each gas is one molecule in a box, at the same cutoff. Structures were converged on r²SCAN+rVV10's own forces, to 0.03 eV/Å unless a doubt says otherwise, by our optimiser, in which a learned potential only chooses the next point. Each energy is then a single point with a search for lower electronic states, magnetic ones included. The values in HSE06-D3(BJ), rev-vdW-DF2, RPBE and ωB97M-V are such single points on r²SCAN+rVV10's structures, and not those methods' own minima or saddles. RPBE has no dispersion term, so can put a state that dispersion binds, as it does a large adsorbed molecule, far too high.", "search": "The radical was set down by rule at the most open site, and the path was sought in DFT from there. That came after searches with a learned potential had given no path. Each saddle has a negative curvature in DFT, and was followed down on both sides. Another path, or another reaction altogether, may exist.", "clusters": "A value “on a cluster” is the slab's in ωB97M-V, plus the named method's less ωB97M-V's on C5H18ClSi4, which is cut from each structure around the reacting atoms, with H on its 10 cut bonds. A gas is its own cluster. Those runs are our DFT code's, all-electron and scalar-relativistic, with the functionals in x2c-TZVPPall with added diffuse functions, and with no counterpoise correction. CCSD(T) is on restricted Hartree–Fock orbitals, with a frozen core and frozen natural orbitals, in x2c-TZVPPall, and MP2 adds the step to x2c-QZVPPall with diffuse functions, without extrapolating. Whatever the cluster leaves out, such as most of a molecule's binding by dispersion, stays the hybrid's. As a test of the cut, the change from r²SCAN+rVV10 to ωB97M-V in the barrier differs by 0.03 eV between cluster and slab, or 6% of that value.", "zero_point_terms": "They are harmonic, from the vibrations of 6 atoms at and around the reacting bonds, with all the others held. Each is for r²SCAN+rVV10's own states, and needn't suit a method whose value is between others.", "warnings": "The optimiser's points go through the program's interface for dynamics, which can warn of a trajectory's energy whenever the search jumps to an unrelated structure. A real change of electronic state at a given structure shows against its single point, and is then listed as a doubt."}, "known_errors": ["This sort of step missed our check against measurements. Against 3 measured activation energies for an H atom to take hydrogen from silicon or diamond, with zero-point terms added and the lowest of our mechanisms for each, r²SCAN+rVV10 was off by 0.15 eV on average (131% of their mean size), and too low in each. Most of that error is diamond's, as silicon has almost no barrier.", "On our structures, mostly of non-metals, VASP's single points repeated 133 of r²SCAN+rVV10's barriers to 0.008 eV on average (1% of their mean size), and 159 reaction energies to 0.012 eV (1%). A finer k-mesh moved such values by under 0.01 eV on average (under 1%), and by 0.17 eV at most.", "Energies are electronic ones, extrapolated to no smearing, with no zero-point, thermal or entropy terms and no spin–orbit coupling. They hold for this slab and coverage, and the slab's size wasn't varied for this case."], "reacting_bonds": {"site_and_mechanism": "the radical bonds to the Cl atom", "bonds_to_form": ["H228–Cl225"], "bonds_to_break": ["Si224–Cl225"]}, "outcome": "One saddle was found on the path.", "values": [{"quantity": "barrier"}, {"quantity": "saddle's energy from the gas"}, {"quantity": "reverse barrier"}, {"quantity": "largest rise"}, {"quantity": "adsorption energy", "definition": "The energy of the path's start less that of the reactants apart. It's negative where the gas binds, before it reacts. That state is only where the aimed path led.", "eV": {"r²SCAN+rVV10": -0.08, "CCSD(T) on a cluster": -0.02, "HSE06-D3(BJ)": -0.04, "rev-vdW-DF2": -0.07, "RPBE": 0.07, "ωB97M-V": 0.03}, "agreement": "The slab's 4 methods with dispersion lie on both sides of zero, and span 0.11 eV. RPBE, without dispersion, has the opposite sign to r²SCAN+rVV10.", "zero_point_term_to_add_eV": {"r²SCAN+rVV10": 0.02}}, {"quantity": "reaction energy", "definition": "The energy of the products apart less that of the reactants apart. It's negative where the step releases energy. The surface after was relaxed from this path's end, and may not be in its lowest form.", "eV": {"r²SCAN+rVV10": 0.09, "CCSD(T) on a cluster": 0.2, "HSE06-D3(BJ)": 0.21, "rev-vdW-DF2": -0.04, "RPBE": -0.26, "ωB97M-V": 0.28}, "agreement": "The slab's 4 methods with dispersion disagree on the sign, and span 0.32 eV. RPBE, without dispersion, has the opposite sign to r²SCAN+rVV10.", "zero_point_term_to_add_eV": {"r²SCAN+rVV10": 0.07}}, {"quantity": "reaction energy to the lowest product found", "definition": "The same equation's energy, to the lowest product found, which DFT relaxed from a like state that this or another case had reached on the same face. This case's series take this value. In it Si224 is bonded to H226, H227 and C30.", "eV": {"r²SCAN+rVV10": -0.19, "HSE06-D3(BJ)": -0.09, "rev-vdW-DF2": -0.33, "RPBE": -0.5, "ωB97M-V": 0.0}, "agreement": "The slab's 4 methods with dispersion span 0.33 eV, or 174% of r²SCAN+rVV10's value. RPBE, without dispersion, has the same sign as r²SCAN+rVV10."}, {"quantity": "reaction energy before anything leaves", "definition": "The energy of the path's end less that of the reactants apart.", "eV": {"r²SCAN+rVV10": 0.02, "CCSD(T) on a cluster": 0.13, "HSE06-D3(BJ)": 0.11, "rev-vdW-DF2": -0.12, "RPBE": -0.24, "ωB97M-V": 0.21}, "agreement": "The slab's 4 methods with dispersion disagree on the sign, and span 0.33 eV.", "zero_point_term_to_add_eV": {"r²SCAN+rVV10": 0.09}}, {"quantity": "desorption energy of what leaves", "definition": "The energy of the products apart less that of the path's end. It includes the surface's relaxation afterwards, and no barrier to it was searched for.", "eV": {"r²SCAN+rVV10": 0.08, "CCSD(T) on a cluster": 0.07, "HSE06-D3(BJ)": 0.1, "rev-vdW-DF2": 0.08, "RPBE": -0.02, "ωB97M-V": 0.07}, "agreement": "The slab's 4 methods with dispersion agree on the sign, and span 0.03 eV.", "zero_point_term_to_add_eV": {"r²SCAN+rVV10": -0.02}}], "notes": ["The search met a form of the surface 0.12 eV below the one that it began from, and energies count from the lower. A state that doesn't share that form may be too high by about as much."], "states": {"about": "All of these are r²SCAN+rVV10's, unless a key names another method. An atom's number is its place in the cell, and a bonded neighbour is any atom within about 1.3 times the sum of the covalent radii, which at a saddle can be a mere contact. Energies count from the surface before the step, with any arriving gas far away. An imaginary wavenumber is from DFT's curvature along a direction that the optimiser's model gave, so its size is a lower limit. Stiff vibrations are the harmonic ones above 1300 cm⁻¹, of the atoms around the reacting bonds alone. Bader's charges are left out where their basins were doubtful, and on a slab with covalent bonds between like atoms, where their signs can mislead. Löwdin's are on another scale, and are too positive by the electrons that their orbitals miss, as their mean shows. Atoms' moments are Hirshfeld's. A slab's gap and edges are those of the whole thin slab at its k-points, surface states and underside included, so they aren't the material's own. Those points omit Γ, so they can overstate even the slab's gap, and serve only to compare states. Where a molecule has no bound empty level, its LUMO is a state of its box. The dipole is the whole cell's, and is positive where its positive end is on top.", "in_order": [{"state": "the surface before the step", "is": "a minimum", "lengths_Å": {"Si224–Cl225": 2.07}, "stiff_vibrations_per_cm": [2215, 2326], "bonded_neighbours_Å": {"Si224": "H227 1.46, H226 1.48, C30 1.90, Cl225 2.07", "Cl225": "Si224 2.07"}, "loewdin_charges_e": {"Si224": 0.88, "Cl225": -0.26, "mean of all atoms": 0.04}, "gap_eV": {"r²SCAN+rVV10": 3.36, "HSE06-D3(BJ)": 3.98}, "band_edges_from_the_vacuum_eV": {"r²SCAN+rVV10": {"highest_filled": -6.07, "lowest_empty": -2.71}, "HSE06-D3(BJ)": {"highest_filled": -6.46, "lowest_empty": -2.48}}, "dipole_e_Å": -2.56}, {"state": "the arriving gas", "is": "an atom of H", "bonded_neighbours_Å": {"H228": "none"}, "loewdin_charges_e": {"H228": 0.0, "mean of all atoms": 0.0}, "moments_muB": {"molecule": 1.0, "H228": 1.0}}, {"state": "the path's start", "is": "a minimum", "energy_eV": -0.08, "lengths_Å": {"H228–Cl225": 3.14, "Si224–Cl225": 2.07}, "stiff_vibrations_per_cm": [2214, 2323], "bonded_neighbours_Å": {"Si224": "H227 1.46, H226 1.48, C30 1.90, Cl225 2.07", "Cl225": "Si224 2.07", "H228": "none"}, "loewdin_charges_e": {"Si224": 0.87, "Cl225": -0.25, "H228": -0.01, "mean of all atoms": 0.04}, "moments_muB": {"cell": 1.0, "H228": 0.88}, "gap_eV": {"r²SCAN+rVV10": 3.29, "HSE06-D3(BJ)": 3.98}, "dipole_e_Å": -2.58}, {"state": "the saddle", "is": "a saddle", "energy_eV": 0.48, "lengths_Å": {"H228–Cl225": 1.56, "Si224–Cl225": 2.31}, "angles_deg": {"Si224–Cl225–H228": 165}, "imaginary_wavenumber_per_cm": 469, "stiff_vibrations_per_cm": [2242, 2264], "bonded_neighbours_Å": {"Si224": "H227 1.47, H226 1.48, C30 1.90, Cl225 2.31", "Cl225": "H228 1.56, Si224 2.31", "H228": "Cl225 1.56"}, "loewdin_charges_e": {"Si224": 0.72, "Cl225": -0.19, "H228": 0.06, "mean of all atoms": 0.04}, "moments_muB": {"cell": 1.0, "H228": 0.43, "Si224": 0.26, "Cl225": 0.18}, "gap_eV": {"r²SCAN+rVV10": 2.09, "HSE06-D3(BJ)": 2.44}, "dipole_e_Å": -2.63}, {"state": "the path's end", "is": "a minimum", "energy_eV": 0.02, "lengths_Å": {"H228–Cl225": 1.28, "Si224–Cl225": 3.63}, "stiff_vibrations_per_cm": [2198, 2229, 2924], "bonded_neighbours_Å": {"Si224": "H227 1.48, H226 1.48, C30 1.90", "Cl225": "H228 1.28", "H228": "Cl225 1.28"}, "loewdin_charges_e": {"Si224": 0.51, "Cl225": -0.19, "H228": 0.28, "mean of all atoms": 0.04}, "moments_muB": {"cell": 1.0, "Si224": 0.65}, "gap_eV": {"r²SCAN+rVV10": 2.11, "HSE06-D3(BJ)": 2.54}, "dipole_e_Å": -2.23}, {"state": "the surface after the step", "is": "a minimum", "stiff_vibrations_per_cm": [2196, 2229], "bonded_neighbours_Å": {"Si224": "H227 1.48, H226 1.48, C30 1.90"}, "loewdin_charges_e": {"Si224": 0.5, "mean of all atoms": 0.04}, "moments_muB": {"cell": 1.0, "Si224": 0.68}, "gap_eV": {"r²SCAN+rVV10": 2.17, "HSE06-D3(BJ)": 2.6}, "band_edges_from_the_vacuum_eV": {"r²SCAN+rVV10": {"highest_filled": -5.08, "lowest_empty": -2.91}, "HSE06-D3(BJ)": {"highest_filled": -5.36, "lowest_empty": -2.77}}, "dipole_e_Å": -2.44}, {"state": "the leaving gas", "is": "a molecule of HCl", "lengths_Å": {"H228–Cl225": 1.28}, "stiff_vibrations_per_cm": [2971], "bonded_neighbours_Å": {"Cl225": "H228 1.28", "H228": "Cl225 1.28"}, "loewdin_charges_e": {"Cl225": -0.19, "H228": 0.28, "mean of all atoms": 0.05}, "homo_lumo_gap_eV": {"r²SCAN+rVV10": 7.77, "HSE06-D3(BJ)": 8.29}}]}, "structures": {"about": "Positions in Å of the reacting groups and the atoms that hold them, with the vacuum along +z. The slab is periodic in its plane, so two bonded atoms may be printed a cell apart. The minima and saddles are r²SCAN+rVV10's.", "the path's start": "C30 4.61 9.71 12.23; Si224 4.74 11.23 13.36; Cl225 3.31 11.28 14.86; H226 6.04 11.19 14.07; H227 4.59 12.56 12.77; H228 4.59 8.65 16.02", "the saddle": "C30 4.61 9.68 12.25; Si224 4.63 11.06 13.54; Cl225 4.60 10.47 15.78; H226 5.86 11.86 13.57; H227 3.43 11.92 13.54; H228 4.59 10.48 17.34", "the path's end": "C30 4.62 9.68 12.21; Si224 4.63 11.02 13.55; Cl225 4.59 9.99 17.03; H226 5.91 11.77 13.68; H227 3.48 11.95 13.58; H228 4.60 9.86 18.30"}, "run_times": ["relaxations with the learned potential PET-MAD and D3(BJ) (227 atoms): 95 s on 8 vCPUs (AMD EPYC).", "search for the step's paths with the learned potential PET-MAD and D3(BJ), 2 runs (228 atoms): 4,330 to 6,624 s each on 16 vCPUs (AMD EPYC).", "r²SCAN+rVV10 relaxation in our DFT code, with the learned potential PET-MAD choosing the steps, 7 runs (226 to 228 atoms): 125 to 2,461 s each on 16 vCPUs (AMD EPYC, AMD EPYC 9755, Intel Xeon).", "r²SCAN+rVV10 single point in our DFT code, with a search for lower electronic states, 10 runs (226 to 228 atoms): 244 to 1,194 s each on 16 vCPUs (AMD EPYC, AMD EPYC 9755, Intel Xeon, Intel Xeon 6975P-C).", "r²SCAN+rVV10 relaxation of a molecule in our DFT code, with the learned potential PET-MAD choosing the steps, 3 runs (1 to 2 atoms): 21 to 45 s each on 8 vCPUs (AMD EPYC, Intel Xeon).", "r²SCAN+rVV10 single point of a molecule in our DFT code, with a search for lower electronic states, 3 runs (1 to 2 atoms): 17 to 35 s each on 8 vCPUs (AMD EPYC, Intel Xeon).", "r²SCAN+rVV10 search for saddles and their ends in our DFT code, with the learned potential PET-MAD choosing the steps, 3 runs (228 atoms): 3,016 to 19,873 s each on 16 vCPUs (AMD EPYC).", "search for the lowest product with the learned potential PET-MAD and D3(BJ), 2 runs (228 atoms): 292 to 573 s each on 16 vCPUs (AMD EPYC).", "rev-vdW-DF2 single point in our DFT code, with a search for lower electronic states, 4 runs (226 to 228 atoms): 139 to 353 s each on 16 vCPUs (AMD EPYC, AMD EPYC 9755).", "RPBE single point in our DFT code, with a search for lower electronic states, 4 runs (226 to 228 atoms): 202 to 332 s each on 16 vCPUs (AMD EPYC 9755, Intel Xeon).", "HSE06-D3(BJ) single point in our DFT code, with a search for lower electronic states, 2 runs (226 to 227 atoms): 28 to 32 s each on one H100.", "ωB97M-V single point in our DFT code, with a search for lower electronic states, 3 runs (226 to 227 atoms): 93 to 94 s each on one H100.", "rev-vdW-DF2 single point of a molecule in our DFT code, with a search for lower electronic states, 3 runs (1 to 2 atoms): 10 to 12 s each on 8 vCPUs (AMD EPYC).", "RPBE single point of a molecule in our DFT code, with a search for lower electronic states, 3 runs (1 to 2 atoms): 7 s each on 8 vCPUs (AMD EPYC).", "HSE06-D3(BJ) single point of a molecule in our DFT code, with a search for lower electronic states, 3 runs (1 to 2 atoms): 8 to 13 s each on 8 vCPUs (AMD EPYC).", "ωB97M-V single point of a molecule in our DFT code, with a search for lower electronic states, 3 runs (1 to 2 atoms): 18 to 90 s each on 8 vCPUs (AMD EPYC, Intel Xeon).", "HSE06-D3(BJ) single point in our DFT code, with a search for lower electronic states, 2 runs (226 to 228 atoms): 1,575 to 1,726 s each on 16 vCPUs (AMD EPYC, Intel Xeon).", "a run of our DFT code that needed more memory, 2 runs (226 to 228 atoms): 1,912 to 2,066 s each on 16 vCPUs (AMD EPYC, Intel Xeon).", "r²SCAN+rVV10 force constants by finite differences in our DFT code, 7 runs (226 to 228 atoms): 758 to 4,781 s each on 16 vCPUs (AMD EPYC, AMD EPYC 9755, Intel Xeon).", "r²SCAN+rVV10 force constants by finite differences in our DFT code, 3 runs (1 to 2 atoms): 24 to 33 s each on 8 vCPUs (AMD EPYC).", "ωB97M-V single point in our DFT code, with a search for lower electronic states (228 atoms): 2,198 s on 32 vCPUs (AMD EPYC).", "rev-vdW-DF2 single points on 4 structures in our DFT code, with a search for lower electronic states (228 atoms): 2,370 s on 16 vCPUs (Intel Xeon).", "RPBE single points on 4 structures in our DFT code, with a search for lower electronic states (228 atoms): 860 s on 16 vCPUs (Intel Xeon).", "HSE06-D3(BJ) single points on 4 structures in our DFT code, with a search for lower electronic states (228 atoms): 110 s on one H100.", "ωB97M-V single points on 4 structures in our DFT code, with a search for lower electronic states (228 atoms): 390 s on one H100.", "single points of a molecule or a capped cluster in HSE06-D3(BJ), ωB97M-V, r²SCAN+rVV10, in a triple-zeta basis, in our DFT code, 7 runs (1 to 28 atoms): 3 to 50 s each on 8 vCPUs (AMD EPYC, AMD EPYC 9755).", "CCSD(T) of a molecule or a capped cluster in a triple-zeta basis, with MP2 in a quadruple-zeta one, in our DFT code, 4 runs (27 to 28 atoms): 239 to 358 s each on 32 vCPUs (AMD EPYC, AMD EPYC 9755).", "CCSD(T) of a molecule or a capped cluster in a triple-zeta basis, with MP2 in a quadruple-zeta one, in our DFT code, 2 runs (1 to 2 atoms): 2 to 4 s each on 8 vCPUs (AMD EPYC).", "CCSD(T) of a molecule or a capped cluster in a triple-zeta basis, with MP2 in a quadruple-zeta one, in our DFT code (26 atoms): 1,390 s on 16 vCPUs (Intel Xeon)."]}